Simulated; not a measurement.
{"formula": "HgSnSe", "space_group": "R3m", "property": "phonon spectrum", "method": {"name": "harmonic phonons by finite displacements in r²SCAN+rVV10", "program": "Our DFT code for the forces and phonopy 4.13 for the interpolation, with our own scripts for the force constants and sums", "known_error": "In our tests of r²SCAN, 11 of 136 crystals with a measured structure had an imaginary mode, and in 7 crystals whose lowest mode was at 20i to 73i cm⁻¹, VASP's lay within 9 cm⁻¹ of it."}, "notes": ["The force constants are from frozen waves at 8 distinct wavevectors, on a superlattice that is at least 15 Å across.", "The LO–TO splitting is from Born charges and ε∞ found by perturbation theory in our DFT code with r²SCAN.", "The optical frequencies at Γ are without the shift of the longitudinal modes.", "The zone's boundary is listed only where a wave doubles the cell.", "The dispersion's lines are in the reciprocal axes of the conventional cell, and run from Γ up to the wave that doubles the primitive cell. A point with * is interpolated, which is least sure for the lowest branches, and can make a real mode imaginary. At ζ = 0 the longitudinal modes have their shift for that direction.", "A negative frequency is an imaginary one.", "Wavevectors q are in the reciprocal axes of the conventional cell.", "The values leave out spin–orbit coupling.", "The remaining notes are on the crystal's structure and ground state.", "The gap in r²SCAN+rVV10 is typically 20 to 30% too narrow, by our tests."], "caution": "Some of these results are doubtful; see the notes after them.", "values": {"has_imaginary_modes": true, "most_imaginary_frequency_cm-1": -20, "most_imaginary_at": "Γ", "highest_frequency_cm-1": 235, "optical_frequencies_at_gamma_cm-1": [-20, -20, 47, 158, 158, 233], "highest_longitudinal_frequency_at_gamma_cm-1": 235, "frequencies_at_zone_boundary_cm-1": {"q = (0, 1/2, 1)": [-19, -11, 32, 47, 50, 74, 159, 187, 204], "q = (1/2, 0, 1/2)": [-18, -12, 28, 46, 54, 75, 159, 189, 204], "q = (0, 0, 3/2)": [-15, -15, -12, -12, 30, 38, 158, 158, 235]}, "dispersion_cm-1": {"(ζ, 0, 0)": {"ζ = 0": [-20, -20, 0, 0, 0, 47, 158, 180, 233], "ζ = 3/8*": [-18, -12, 21, 46, 50, 77, 159, 187, 206], "ζ = 3/4": [-18, -13, 21, 38, 40, 70, 158, 185, 213], "ζ = 9/8*": [-16, -14, 20, 21, 40, 42, 158, 175, 226], "ζ = 3/2": [-19, -11, 32, 47, 50, 74, 159, 187, 204]}, "(ζ, ζ, 0)": {"ζ = 0": [-20, -20, 0, 0, 0, 47, 158, 180, 233], "ζ = 1/6*": [-16, -15, -9, 45, 57, 68, 163, 185, 208], "ζ = 1/4": [-18, -17, 18, 46, 69, 75, 172, 184, 198], "ζ = 1/3*": [-20, -18, 27, 46, 69, 83, 178, 183, 194], "ζ = 1/2": [-19, -11, 32, 47, 50, 74, 159, 187, 204]}, "(0, 0, ζ)": {"ζ = 0": [-20, -20, 0, 0, 0, 48, 158, 158, 235], "ζ = 3/8*": [-20, -20, -3, -3, 9, 48, 158, 158, 235], "ζ = 3/4*": [-18, -18, -7, -7, 18, 45, 158, 158, 235], "ζ = 9/8*": [-16, -16, -10, -10, 26, 41, 158, 158, 235], "ζ = 3/2": [-15, -15, -12, -12, 30, 38, 158, 158, 235]}}, "density_of_states": {"bin_width_cm-1": 20, "percent_of_modes": [4, 11, 16, 12, 1, 0, 0, 4, 8, 12, 8, 1], "percent_imaginary": 23.0}, "mean_frequency_cm-1": null, "zero_point_energy_meV_per_atom": null, "vibrational_entropy_J_per_K_mol_atoms": null, "isochoric_heat_capacity_J_per_K_mol_atoms": null}, "structure": {"cell": {"a": 3.761, "c": 25.84}, "sites": [["Hg", "3a", 0, 0, 0], ["Sn", "3a", 0, 0, 0.1428], ["Se", "3a", 0, 0, 0.8714]], "relaxed_in": "r²SCAN+rVV10", "starting_structure": "a calculated one from the Alexandria database"}, "ground_state": {"method": "r²SCAN+rVV10", "program": "our DFT code", "energy_above_hull_meV_per_atom": 193, "magnetic_order": "none"}, "notes_on_the_results": {"notes": ["There are imaginary modes at 8 of the 8 wavevectors that were calculated. The lowest calculated mode is 20i cm⁻¹ at Γ. It has 50% of its kinetic energy on Hg, 30% on Sn and 20% on Se, and moves the atoms mostly perpendicular to c. So the crystal would probably distort at 0 K, unless zero-point motion prevents it. Heat can make such a structure stable, which harmonic phonons can't show.", "The sums over the modes don't count as values, since they need every mode to be real. With every imaginary mode, which is 23.0% of all, taken as a real one of the same size, the sums over the zone give a mean frequency of 86 cm⁻¹, a zero-point energy of 16.0 meV per atom, and at 298 K an entropy of 58.5 and a heat capacity of 24.3 J/(K·mol of atoms). The lowest gap in the spectrum runs from 83 to 158 cm⁻¹.", "The remaining notes are on the crystal's structure and ground state.", "Another structure of this formula, one from Alexandria in space group Cmme, lies 150 meV per atom below the crystal."]}, "run_times": {"this_property": ["Our DFT code, r²SCAN+rVV10 single point, 22 runs: from 15 s (3 atoms, 256 k-points) to 37 s (6 atoms, 128 k-points) on 4 vCPUs, summing to 8.6 min.", "Our DFT code, r²SCAN+rVV10 single point, 22 runs (12 atoms, 64 k-points): 12 to 21 s each on 16 vCPUs, summing to 6.0 min.", "Our DFT code, r²SCAN DFPT permittivity and Born charges with their ground state (3 atoms, 196 k-points, 784-point k-mesh for the density and further k-points of its own for the field's response): 84 s on 4 vCPUs (AMD EPYC).", "phonopy, phonon spectrum and thermal properties from given force constants (3 atoms): 2 s on 4 vCPUs (AMD EPYC).", "phonopy, phonon density of states from given force constants (3 atoms): 2 s on 4 vCPUs (AMD EPYC).", "phonopy, phonon dispersion from given force constants (3 atoms): 2 s on 4 vCPUs (AMD EPYC).", "Together these used 2.3 vCPU-hours."]}}